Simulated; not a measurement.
{"series": "dissociative adsorption, as the strain changes (reaction: Ga(CH₃)₃(g) → Ga(CH₃)₂* + CH₃*; crystal: GaN; face: (10-10); cover of the other sites: none; at two bonded surface atoms (bare Ga and bare N))", "what_changes": "the strain", "about": "These values are gathered from the members' own records, and the series may have further members that aren't given here. A pair of members is compared in the methods that have both. The methods disagree on it if two put it in opposite orders, each by more than any stated margin, and it's otherwise too close to tell if one is within that margin. Signs are counted likewise. A percentage is null where the mean size is within the margin. Agreement between methods doesn't show that they're right.", "quantities": [{"quantity": "the adsorption energy, in eV", "methods_and_checks": ["Plane-wave PAW DFT on slabs in the DFT code, with no zero-point terms. A learned potential proposed the structures, r²SCAN+rVV10 converged them, and any other method is a single point on those. This sort of step missed our check against measurements. Against 3 measured activation energies of hydrides' and HCl's sticking on Si(001) and Ge(001), with zero-point terms added and the lowest of our mechanisms for each, r²SCAN+rVV10 was off by 0.33 eV on average (98% of their mean size), and too low in each. On the same structures the error was 0.26 eV (77%) in HSE06-D3(BJ), 0.21 eV (62%) in rev-vdW-DF2, 0.19 eV (57%) in RPBE. An apparent activation energy of sticking is only a rough measure of the saddle's energy from the gas. RPBE has no dispersion term, so can put a state that dispersion binds, as it does a large adsorbed molecule, far too high. The methods' agreement is therefore also counted without it."], "members": [{"member": "strained by −3.0% in its plane", "r²SCAN+rVV10": -1.84, "HSE06-D3(BJ)": -1.98, "rev-vdW-DF2": -1.5, "RPBE": -0.24, "ωB97M-V": -1.91}, {"member": "strained by −1.5% in its plane", "r²SCAN+rVV10": -1.75, "HSE06-D3(BJ)": -1.88, "rev-vdW-DF2": -1.43, "RPBE": -0.21, "ωB97M-V": -1.82}, {"member": "none", "r²SCAN+rVV10": -1.67, "HSE06-D3(BJ)": -1.79, "rev-vdW-DF2": -1.35, "RPBE": -0.15, "ωB97M-V": -1.75}, {"member": "strained by +1.5% in its plane", "r²SCAN+rVV10": -1.61, "HSE06-D3(BJ)": -1.73, "rev-vdW-DF2": -1.29, "RPBE": -0.13, "ωB97M-V": -1.69}, {"member": "strained by +3.0% in its plane", "r²SCAN+rVV10": -1.58, "HSE06-D3(BJ)": -1.71, "rev-vdW-DF2": -1.27, "RPBE": -0.16, "ωB97M-V": -1.65}], "agreement": {"margin": 0.03, "all methods but RPBE": {"on_each_member's_sign": {"agree": 5, "disagree": 0}, "on_each_pair's_order": {"agree": 9, "disagree": 0, "too_close_to_tell": 1}}, "all methods": {"on_each_member's_sign": {"agree": 5, "disagree": 0}, "on_each_pair's_order": {"agree": 6, "disagree": 0, "too_close_to_tell": 4}}, "HSE06-D3(BJ) against r²SCAN+rVV10": {"on_each_member's_sign": {"agree": 5, "disagree": 0}, "on_each_pair's_order": {"agree": 9, "disagree": 0, "too_close_to_tell": 1}, "mean_difference": -0.128, "mean_absolute_difference_as_percent_of_the_mean_size": 7.6, "mean_absolute_difference_in_changes_between_members_as_percent_of_their_mean_size": 7.6}, "rev-vdW-DF2 against r²SCAN+rVV10": {"on_each_member's_sign": {"agree": 5, "disagree": 0}, "on_each_pair's_order": {"agree": 9, "disagree": 0, "too_close_to_tell": 1}, "mean_difference": 0.322, "mean_absolute_difference_as_percent_of_the_mean_size": 19.1, "mean_absolute_difference_in_changes_between_members_as_percent_of_their_mean_size": 9.1}, "ωB97M-V against r²SCAN+rVV10": {"on_each_member's_sign": {"agree": 5, "disagree": 0}, "on_each_pair's_order": {"agree": 9, "disagree": 0, "too_close_to_tell": 1}, "mean_difference": -0.074, "mean_absolute_difference_as_percent_of_the_mean_size": 4.4, "mean_absolute_difference_in_changes_between_members_as_percent_of_their_mean_size": 4.5}, "RPBE against r²SCAN+rVV10": {"on_each_member's_sign": {"agree": 5, "disagree": 0}, "on_each_pair's_order": {"agree": 6, "disagree": 0, "too_close_to_tell": 4}, "mean_difference": 1.51, "mean_absolute_difference_as_percent_of_the_mean_size": 89.5, "mean_absolute_difference_in_changes_between_members_as_percent_of_their_mean_size": 63.6}}}, {"quantity": "the reaction energy, in eV", "methods_and_checks": ["Plane-wave PAW DFT on slabs in the DFT code, with no zero-point terms. A learned potential proposed the structures, r²SCAN+rVV10 converged them, and any other method is a single point on those. This sort of step missed our check against measurements. Against 3 measured activation energies of hydrides' and HCl's sticking on Si(001) and Ge(001), with zero-point terms added and the lowest of our mechanisms for each, r²SCAN+rVV10 was off by 0.33 eV on average (98% of their mean size), and too low in each. On the same structures the error was 0.26 eV (77%) in HSE06-D3(BJ), 0.21 eV (62%) in rev-vdW-DF2, 0.19 eV (57%) in RPBE. An apparent activation energy of sticking is only a rough measure of the saddle's energy from the gas. RPBE has no dispersion term, so can put a state that dispersion binds, as it does a large adsorbed molecule, far too high. The methods' agreement is therefore also counted without it."], "members": [{"member": "strained by −3.0% in its plane", "r²SCAN+rVV10": -2.69, "HSE06-D3(BJ)": -2.84, "rev-vdW-DF2": -2.37, "RPBE": -1.22, "ωB97M-V": -2.8}, {"member": "strained by −1.5% in its plane", "r²SCAN+rVV10": -2.63, "HSE06-D3(BJ)": -2.77, "rev-vdW-DF2": -2.33, "RPBE": -1.21, "ωB97M-V": -2.72}, {"member": "none", "r²SCAN+rVV10": -2.57, "HSE06-D3(BJ)": -2.71, "rev-vdW-DF2": -2.28, "RPBE": -1.19, "ωB97M-V": -2.65}, {"member": "strained by +1.5% in its plane", "r²SCAN+rVV10": -2.52, "HSE06-D3(BJ)": -2.65, "rev-vdW-DF2": -2.24, "RPBE": -1.18, "ωB97M-V": -2.59}, {"member": "strained by +3.0% in its plane", "r²SCAN+rVV10": -2.47, "HSE06-D3(BJ)": -2.61, "rev-vdW-DF2": -2.2, "RPBE": -1.18, "ωB97M-V": -2.53}], "agreement": {"margin": 0.03, "all methods but RPBE": {"on_each_member's_sign": {"agree": 5, "disagree": 0}, "on_each_pair's_order": {"agree": 10, "disagree": 0}}, "all methods": {"on_each_member's_sign": {"agree": 5, "disagree": 0}, "on_each_pair's_order": {"agree": 2, "disagree": 0, "too_close_to_tell": 8}}, "HSE06-D3(BJ) against r²SCAN+rVV10": {"on_each_member's_sign": {"agree": 5, "disagree": 0}, "on_each_pair's_order": {"agree": 10, "disagree": 0}, "mean_difference": -0.14, "mean_absolute_difference_as_percent_of_the_mean_size": 5.4, "mean_absolute_difference_in_changes_between_members_as_percent_of_their_mean_size": 7.3}, "rev-vdW-DF2 against r²SCAN+rVV10": {"on_each_member's_sign": {"agree": 5, "disagree": 0}, "on_each_pair's_order": {"agree": 10, "disagree": 0}, "mean_difference": 0.292, "mean_absolute_difference_as_percent_of_the_mean_size": 11.3, "mean_absolute_difference_in_changes_between_members_as_percent_of_their_mean_size": 21.8}, "ωB97M-V against r²SCAN+rVV10": {"on_each_member's_sign": {"agree": 5, "disagree": 0}, "on_each_pair's_order": {"agree": 10, "disagree": 0}, "mean_difference": -0.082, "mean_absolute_difference_as_percent_of_the_mean_size": 3.2, "mean_absolute_difference_in_changes_between_members_as_percent_of_their_mean_size": 21.8}, "RPBE against r²SCAN+rVV10": {"on_each_member's_sign": {"agree": 5, "disagree": 0}, "on_each_pair's_order": {"agree": 2, "disagree": 0, "too_close_to_tell": 8}, "mean_difference": 1.38, "mean_absolute_difference_as_percent_of_the_mean_size": 53.6, "mean_absolute_difference_in_changes_between_members_as_percent_of_their_mean_size": 80.0}}}]}